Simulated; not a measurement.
{"formula": "NiScS2", "space_group": "P3m1", "property": "plasma frequency and Fermi velocity", "method": {"name": "r²SCAN", "program": "The DFT code and BoltzTraP2 26.3.1", "known_error": "In our tests on 28 metals, its plasma frequencies missed the measured ones by 13% in the median and were mostly too high, most of all in the magnets Fe and FeSn, at 1.7 and 2.6 times the measured."}, "notes": ["BoltzTraP2 interpolated the bands from 357 irreducible k-points. The sums over the Fermi surface are at 300 K, without spin–orbit coupling. The plasma frequency is Drude's, unscreened. All electrons are taken to have one mean free path λ, which isn't calculated. Correlations that make electrons heavier are left out.", "These are the figures of the magnetic order that is given, and can change much with that order.", "The remaining notes are on the crystal's structure and ground state.", "Without a U, r²SCAN can turn an insulating sulfide or selenide with moments into a metal, as r²SCAN did GaV₄S₈ in our tests, though most such metals had no gap in HSE06 either.", "r²SCAN can give a metal moments that are too large, or that the real one lacks, and can choose the wrong order."], "structure": {"cell": {"a": 3.689, "c": 5.828}, "sites": [["Ni", "1a", 0, 0, 0], ["Sc", "1b", "1/3", "2/3", 0.3758], ["S", "1a", 0, 0, 0.612], ["S", "1c", "2/3", "1/3", 0.1003]], "relaxed_in": "r²SCAN", "starting_structure": "a calculated one from the Alexandria database"}, "values": {"plasma_frequency_eV": 3.08, "rms_fermi_velocity_1e5_m_per_s": 3.4, "resistivity_times_mean_free_path_1e-16_ohm_m2": 18.3, "lowest_plasma_frequency_eV": 2.3, "highest_plasma_frequency_eV": 3.41, "resistivity_times_mean_free_path_along_best_axis_1e-16_ohm_m2": 15.2, "resistivity_times_mean_free_path_along_worst_axis_1e-16_ohm_m2": 31.5, "spin_polarisation_of_current_percent": -59}, "ground_state": {"method": "r²SCAN", "program": "dft", "energy_above_hull_meV_per_atom": 80, "magnetic_order": "ferromagnetic"}, "notes_on_the_results": {"notes": ["The plasma frequency is 3.41 eV in the ab plane and 2.30 along c, with a root mean square of 3.08.", "The resistivity times λ is 15.2 × 10⁻¹⁶ Ω m² in the ab plane and 31.5 along c, with a harmonic mean of 18.3.", "The mean plasma frequency is 1.40 eV for the majority spin and 2.75 eV for the minority spin, which add in squares. In these sums the two spins have 0.11 and 0.42 states per eV and atom, with root-mean-square velocities of 3.34 and 3.42 × 10⁵ m/s. With one relaxation time, the current's spin polarisation is 59%, in favour of the minority spin."]}, "run_times": {"this_property": ["r²SCAN single point with band energies, 3 runs (4 atoms, 4,608 k-points, spin-polarised): from 19 s (bands at 147 k-points) to 57 s (bands at 357 k-points) on 16 vCPUs, summing to 1.7 min.", "BoltzTraP2, band interpolation and Boltzmann transport, 2 runs (4 atoms, 6 bands): 5 s (147 irreducible k-points) and 5 s (357 irreducible k-points) on 4 vCPUs (AMD EPYC).", "Together these used 28 vCPU-minutes."]}}